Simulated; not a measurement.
{"formula": "RuSb2", "space_group": "Pnnm", "property": "spin–orbit splittings at the band edges", "method": {"name": "r²SCAN with spin–orbit coupling", "program": "dft", "known_error": "In our tests on 11 semiconductors with no atom heavier than tellurium, r²SCAN's split-off energies were typically 5% under the measured ones (in Carrier and Wei, arXiv:cond-mat/0403409), while its gaps are usually too narrow, and its spin splittings have had only one test against measurement (Sakano et al., arXiv:1205.3005)."}, "notes": ["The bands, and so the gap, were made self-consistent with spin–orbit coupling, with no atom moved.", "The crystal has an inversion, which with time reversal keeps every level twofold, so no band's spins are split.", "Coordinates of k are in the reciprocal axes of the conventional cell."], "caution": "The crystal's structure or ground state is in some doubt; see the notes after the results.", "values": {"r²SCAN_gap_without_the_coupling_eV": 0.15, "r²SCAN_gap_with_the_coupling_eV": 0.17, "valence_top_at": "near k = (0.5, 0.48, 0.5)", "conduction_bottom_at": "near k = (0, 0, 0.28)", "valence_spin_splitting_meV": 0, "valence_spin_splitting_coefficient_α_eV_Å": 0, "conduction_spin_splitting_meV": 0, "conduction_spin_splitting_coefficient_α_eV_Å": 0}, "measured": ["The measured band gap is 0.29 eV, above 250 K, from thermally activated resistivity, on a single crystal, taken here to be of the form with space group Pnnm (Sun et al., arXiv:0910.0784, 2009).", "A measured gap includes the effects of vibrations and of spin–orbit coupling, which usually narrow it, and an optical one is lower again by the exciton's binding. Where the gap is indirect, a value that isn't said to be direct or indirect may be the lowest direct gap.", "Measured: band gap 0.3 eV (powder, 300 K, thermal activation of conductivity)."], "structure": {"cell": {"a": 5.979, "b": 6.714, "c": 3.214}, "sites": [["Ru", "2a", 0, 0, 0], ["Sb", "4g", 0.1825, 0.3588, 0]], "relaxed_in": "r²SCAN", "starting_structure": "a measured one from the Crystallography Open Database"}, "ground_state": {"method": "r²SCAN", "program": "dft", "energy_above_hull_meV_per_atom": 0, "magnetic_order": "none"}, "notes_on_the_results": {"notes": ["Without the coupling, neither edge is a threefold level that lies clear of the other bands, so no split-off energy is given.", "The remaining notes are on the crystal's structure and ground state.", "In r²SCAN, a gap as narrow as this crystal's is often half the real one, or less."]}, "run_times": {"this_property": ["r²SCAN+SOC single point with band energies (6 atoms, 108 k-points, with a search for the band edges): 88 s on 16 vCPUs (AMD EPYC)."]}}